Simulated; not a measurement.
{"compound": "Y(C17H29)(C8H8)", "formula": "C25H37Y", "g_per_mol": 426.5, "ligands_with_charges_guessed_from_their_bond_lengths": {"C17H29": "bound by 5 C", "C8H8": "bound by 8 C"}, "crystal": "The start is a measured structure (at 100 K, Korzyński et al., 2022, doi:10.1039/D2SC02560D; COD 1567542). As it's used here, it's in P2_1/c and is made of molecules, with 4 C25H37Y in a primitive cell.", "method": "Plane-wave PAW DFT in VASP 6.6.1, at 520 eV, without spin–orbit coupling. rev-vdW-DF2 relaxed the crystal, with its cell and in its starting symmetry unless a mode at Γ proved clearly unstable, and the free molecule. r²SCAN-D4, r²SCAN+rVV10 and, in all but the dearest crystals, PBE0-D4 are single points on those structures. The compound is taken to stay this crystal and to evaporate whole: melting, other crystal forms, the loss of a ligand and decomposition weren't calculated, so a value doesn't show that it can be sublimed. Each molecule is in a cube that keeps it over 9 Å from its images, with a dipole correction. The crystal's k-mesh is 2×2×1 for its energies, in a primitive cell of 10.1×10.1×21.5 Å, and repeats over at least 10.5 Å for its relaxation. PBE0's exact exchange is cut off at 7 Å in both phases. No larger or smaller molecule was tried in the vapour. Its vibrations weren't calculated, so it has no vapour pressure, and the crystal's stability is untested.", "known_errors": ["In a check against measurements, rev-vdW-DF2 met our marks for enthalpies and temperatures, but missed our mark for changes between like compounds. They're mostly halides, carbonyls, cyclopentadienyls and β-diketonates, with no amide or alkoxide. Some vibrations, single points and gases' shapes were redone after its first scores.", "On 69 measured crystals the enthalpy's mean error was 13% in rev-vdW-DF2, 13% in r²SCAN-D4, 19% in r²SCAN+rVV10 and 11% in PBE0-D4, with biases of +8%, +3%, +17% and +3%. Part of that is the measurements', as two of one compound differ by 13% on average, in the 39 that have several. In rev-vdW-DF2 the change between 92 like pairs was off by 14 kJ/mol (81% of its mean size), with the right sign in 40 of the 53 changes of 10 kJ/mol or more.", "On 29, the kelvins at which a measured pressure is reached were off by 8%, 12%, 8% and 12%, in that order of methods, and the pressures by a mean 1.0, 1.6, 1.0 and 1.7 powers of ten. For the 16 metal-organics, hypothetical packings included, log10 of the calculated pressure over the measured one averaged +1.2, +1.9, +0.1 and +2.4, and 9 M(acac)3's entropies of sublimation were 12 to 20% too high, which r²SCAN+rVV10's high enthalpies offset.", "Hypothetical packings were off by 24% in 25 enthalpies and 15% in 6 temperatures, in rev-vdW-DF2. The worst temperature, ZrBr4's, was off by -44%.", "A second DFT program, our DFT code, repeated 44 early crystals' static energies on the same structures. It differed by a mean 1.5% in r²SCAN+rVV10, but was always lower in rev-vdW-DF2: by 4 to 7% for compounds with carbon, and by up to 18% for halides.", "In small crystals, 680 eV (six tested) or finer grids (five) moved the static energies by 0.6% at most. Another 3 Å on the least vacuum and the mesh's least repeat (eleven) moved them by up to 0.3%, or 2% in SbI3. A larger cell for the vibrations moved six crystals' entropies by up to 1.6%, and their lowest optical modes by up to 7%, but in 39 whose first cell had forces of over 0.04 eV/Å it moved the entropy by up to 6%, and in 17 of those a low mode by 10 to 58%. ", "For a random 30 early molecules of over 35 atoms, a longer search of the gas's shapes, from another seed, gained at most 0.6 kJ/mol (0.3% of the static energy). "], "spin": {"net_unpaired_electrons": "0", "about": "No other spin of the crystal's own molecule was calculated."}, "sublimation": [{"change": "Y(C17H29)(C8H8), crystal → Y(C17H29)(C8H8), gas", "static_energy_kJ_per_mol": {"rev-vdW-DF2": 137.6, "r²SCAN-D4": 117.6, "r²SCAN+rVV10": 141.9, "PBE0-D4": 109.1, "range": "32.8 kJ/mol, 26% of their mean size"}, "enthalpy_at_298_K_kJ_per_mol_guessed_as_2RT_less": {"rev-vdW-DF2": 132.6, "r²SCAN-D4": 112.6, "r²SCAN+rVV10": 137.0, "PBE0-D4": 104.1, "range": "32.9 kJ/mol, 27% of their mean size"}}], "parts_of_the_first_static_energy_kJ_per_mol": {"parting_the_rigid_molecules_in_rev-vdW-DF2": 141.4, "their_relaxing_in_the_gas_in_rev-vdW-DF2": -3.8, "the_D4_term_of_r²SCAN-D4": 84.9, "the_D4_term_of_PBE0-D4": 133.5}, "in_rev-vdW-DF2": {"mean_bonds_Å": {"measured": {"Y–C": 2.575}, "relaxed_crystal": {"Y–C": 2.582}, "gas": {"Y–C": 2.578}}, "crystal": {"density_g_per_cm3": 1.309, "short_contacts_between_molecules_Å": {"H···H": 2.09, "C···H": 2.76, "C···C": 3.35}, "space_group": "P2_1/c", "hall_symbol": "-P 2ybc", "cell_Å_and_degrees": [10.065, 21.494, 13.127, 90.0, 130.346, 90.0], "fractional_sites": "Y 0.5470 0.8357 0.2383; C 0.9577 0.8151 0.6182; C 0.0225 0.9264 0.6869; C 0.0355 0.8878 0.5138; C 0.2872 0.8349 0.3794; C 0.1102 0.8989 0.1758; C 0.2752 0.9487 0.4027; C 0.2585 0.9692 0.0293; C 0.2889 0.0452 0.1902; C 0.5105 0.0395 0.1649; C 0.9386 0.8817 0.5675; C 0.2814 0.8984 0.3220; C 0.3869 0.9993 0.1688; C 0.6000 0.7189 0.2825; C 0.4186 0.7286 0.2059; C 0.7277 0.7402 0.2761; C 0.2888 0.7631 0.0892; C 0.7278 0.7807 0.1909; C 0.2877 0.8020 0.0014; C 0.5981 0.8151 0.0742; C 0.4157 0.8233 0.9952; C 0.6060 0.8779 0.4500; C 0.6769 0.9433 0.3562; C 0.7476 0.8991 0.4602; C 0.4478 0.9084 0.3415; C 0.4933 0.9509 0.2822; H 0.8944 0.8102 0.6616; H 0.0966 0.8031 0.6968; H 0.8983 0.7807 0.5370; H 0.1615 0.9151 0.7663; H 0.9570 0.9230 0.7290; H 0.0134 0.9750 0.6565; H 0.9760 0.8582 0.4249; H 0.1728 0.8734 0.5897; H 0.0345 0.9362 0.4859; H 0.3927 0.8320 0.4884; H 0.1643 0.8277 0.3602; H 0.3029 0.7961 0.3330; H 0.0828 0.9436 0.1256; H 0.1109 0.8625 0.1168; H 0.0005 0.8890 0.1735; H 0.1577 0.9425 0.3915; H 0.3897 0.9446 0.5097; H 0.2746 0.9962 0.3718; H 0.1637 0.9381 0.0188; H 0.3308 0.9419 0.0080; H 0.1854 0.0055 0.9517; H 0.2253 0.0813 0.1118; H 0.1869 0.0227 0.1852; H 0.3791 0.0689 0.2876; H 0.5817 0.0115 0.1434; H 0.6057 0.0647 0.2595; H 0.4324 0.0741 0.0840; H 0.6567 0.6915 0.3726; H 0.3701 0.7074 0.2521; H 0.8592 0.7246 0.3616; H 0.1623 0.7611 0.0647; H 0.8590 0.7893 0.2263; H 0.1601 0.8233 0.9245; H 0.6529 0.8443 0.0410; H 0.3633 0.8570 0.9149; H 0.6158 0.8433 0.5154; H 0.7524 0.9690 0.3374"}, "gas": {"Y(C17H29)(C8H8)": {"search": "The learned potential OrbMol-v2 relaxed 32 shaken starts, with any groups turned, and no other isomer tried. DFT relaxed the shape that it has in the crystal's start, and the potential's lowest. They ended within 0.3 kJ/mol. One ring was then turned halfway to its next atom and it was relaxed again, which gained under 0.3 kJ/mol, if anything.", "ligand_atoms_at_bonding_distance": "Y has 13 C", "dipole_D": 2.05, "structure_Å": "Y 0.539 -0.444 -0.666; C 2.762 -0.005 2.778; C 1.757 2.184 3.465; C 3.054 2.018 1.328; C -1.972 -2.287 1.898; C -3.420 -1.225 0.218; C -3.348 -0.333 2.575; C -2.500 1.335 -1.874; C -3.501 2.370 0.210; C -1.584 3.418 -0.931; C 2.084 1.273 2.261; C -2.508 -0.920 1.417; C -2.193 2.054 -0.543; C 2.223 -2.333 -0.502; C 0.975 -2.939 -0.796; C 2.936 -1.210 -0.995; C -0.072 -2.677 -1.715; C 2.699 -0.225 -1.987; C -0.299 -1.704 -2.722; C 1.653 0.035 -2.909; C 0.417 -0.587 -3.219; C -0.109 -0.112 1.842; C 0.093 1.787 0.630; C 0.774 0.957 1.556; C -1.340 0.041 1.123; C -1.214 1.269 0.353; H 2.125 -0.534 3.503; H 3.705 0.248 3.289; H 2.992 -0.697 1.953; H 2.675 2.442 4.018; H 1.065 1.679 4.157; H 1.280 3.118 3.129; H 3.311 1.405 0.450; H 3.987 2.258 1.865; H 2.624 2.966 0.970; H -1.441 -2.214 2.858; H -2.819 -2.975 2.048; H -1.292 -2.739 1.158; H -3.962 -0.345 -0.146; H -2.843 -1.649 -0.621; H -4.175 -1.971 0.515; H -4.165 -1.024 2.842; H -2.716 -0.185 3.465; H -3.791 0.637 2.313; H -2.901 0.325 -1.736; H -1.585 1.255 -2.483; H -3.236 1.915 -2.457; H -4.131 3.037 -0.402; H -4.091 1.475 0.435; H -3.283 2.882 1.161; H -0.660 3.304 -1.519; H -1.363 4.032 -0.044; H -2.306 3.969 -1.554; H 2.719 -2.797 0.355; H 0.739 -3.759 -0.113; H 3.852 -1.019 -0.430; H -0.927 -3.345 -1.577; H 3.473 0.547 -2.005; H -1.288 -1.800 -3.178; H 1.812 0.957 -3.474; H -0.149 -0.032 -3.972; H 0.109 -0.927 2.528; H 0.496 2.708 0.216"}}}, "run_times": ["r²SCAN single point on a molecule, to choose its spin, in VASP (63 atoms): 74 s on 16 vCPUs (AMD EPYC).", "rev-vdW-DF2 relaxation of a crystal and its cell in VASP (252 atoms): 4,406 s on 32 vCPUs (AMD EPYC).", "single points on a crystal, up to r²SCAN+rVV10, in VASP (252 atoms): 929 s on 32 vCPUs (Intel Xeon).", "single points on a crystal, up to PBE0, in VASP (252 atoms): 9,328 s on 32 vCPUs (AMD EPYC).", "rev-vdW-DF2 single point on a molecule in its crystal's shape, in VASP (63 atoms): 140 s on 16 vCPUs (AMD EPYC).", "a search of a molecule's shapes, with the learned potential OrbMol-v2 (63 atoms): 337 s on 8 vCPUs (AMD EPYC).", "rev-vdW-DF2 relaxation of a molecule in VASP, 3 runs (63 atoms): 790 to 1,874 s each on 16 vCPUs (AMD EPYC).", "single points on a molecule, up to r²SCAN+rVV10, in VASP (63 atoms): 568 s on 16 vCPUs (AMD EPYC).", "single points on a molecule, up to PBE0, in VASP (63 atoms): 829 s on 16 vCPUs (Intel Xeon)."]}